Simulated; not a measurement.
{"formula": "Ti5NiRu4", "space_group": "P4/mmm", "property": "Bader charges", "method": {"name": "r²SCAN, with Bader's analysis of the density", "program": "our DFT code", "known_error": "In our tests on over 100 crystals, our DFT code's and VASP's mean charges of an element differed by 0.01 e in the median, and by about 0.3 e at most, in perchlorates, where our DFT code's match a calculation with all the electrons."}, "notes": ["Sites are numbered by element in the order of the structure's list, and are given only where an element's atoms differ by 0.05 e or more.", "A Bader charge is not an oxidation state: in a salt it's usually smaller, and in an alloy it also counts how the atoms share the space.", "Our own script averages the atoms' charges, and gives any maximum of the density on a bond between two like atoms of a non-metal or metalloid to those atoms.", "Electrons between the atoms, as in an electride, count as an atom's unless the density has a maximum there.", "The remaining notes are on the crystal's structure and ground state.", "r²SCAN can give a metal moments that are too large, or that the real one lacks, and can choose the wrong order."], "values": {"mean_charges_e": {"Ti": 1.42, "Ni": -1.22, "Ru": -1.47}, "charges_of_unlike_sites_e": {"Ti1": 1.45, "Ti2": 1.45, "Ti3": 1.39}, "mean_basin_volumes_Å3": {"Ti": 9.3, "Ni": 16.5, "Ru": 19.8}}, "structure": {"cell": {"a": 3.067, "c": 15.119}, "sites": [["Ti", "1a", 0, 0, 0], ["Ti", "2g", 0, 0, 0.2024], ["Ti", "2g", 0, 0, 0.4036], ["Ni", "1d", 0.5, 0.5, 0.5], ["Ru", "2h", 0.5, 0.5, 0.1014], ["Ru", "2h", 0.5, 0.5, 0.3046]], "relaxed_in": "r²SCAN", "starting_structure": "a calculated one from the Alexandria database"}, "ground_state": {"method": "r²SCAN", "program": "our DFT code", "energy_above_hull_meV_per_atom": 17, "magnetic_order": "antiferromagnetic"}, "run_times": {"this_property": ["Our DFT code, r²SCAN single point with Bader charges (20 atoms, 324 k-points, spin-polarised): 35 s on 16 vCPUs (AMD EPYC)."]}}